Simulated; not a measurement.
{"formula": "ZnSe", "space_group": "F-43m", "property": "the electronic permittivity and Born charges in a chosen functional, on the same structure", "method": {"name": "the electrons' response, starting from the crystal as relaxed in r²SCAN", "program": "our DFT code", "settings": {"functional": "pbesol"}, "run_in": "PBEsol", "as_run": ["Our DFT code calculated the response to a field by perturbation theory in PBEsol, on the structure from r²SCAN."], "by_quantity": ["birefringence: PBEsol, on the structure from r²SCAN, of the electrons alone, at long wavelengths; in size", "electronic permittivity: PBEsol, on the structure from r²SCAN", "refractive index: PBEsol, on the structure from r²SCAN, of the electrons alone, at long wavelengths"], "in_general": "Perturbation theory in the chosen functional, with no U, gives the electrons' response to a uniform field, with local fields and exchange and correlation. The structure and magnetic order stay the ground state's, so a difference between functionals is the electrons' alone. Against about 20 crystals' measurements, the mean permittivity in PBEsol was typically 10% high, in r²SCAN 4% high and in HSE06 2% off, more at narrow gaps. Our DFT code, or in a repeat VASP, gives the permittivity and the Born charges, and our own scripts impose the crystal's symmetry and the charges' sum rule, and take square roots for the indices."}, "notes": ["Our DFT code calculated the response to a field by perturbation theory in PBEsol, on the structure from r²SCAN."], "values": {"electronic_permittivity_in_PBEsol": 7.49, "refractive_index_in_PBEsol": 2.736, "birefringence_in_PBEsol": 0}, "structure": {"cell": {"a": 5.666}, "sites": [["Zn", "4a", 0, 0, 0], ["Se", "4c", 0.25, 0.25, 0.25]], "relaxed_in": "r²SCAN", "starting_structure": "a measured one from the Crystallography Open Database"}, "notes_on_the_results": {"notes": ["Electronic permittivity ε∞, with the ions held: 7.49. Well below the gap and above the vibrations, the mean gives a refractive index of 2.736.", "Born charges in e, as means over directions: Zn +2.05, Se −2.05."]}, "run_times": {"this_calculation": ["Our DFT code, PBEsol single point (2 atoms, 7×7×7 k-mesh): 1 s on 4 vCPUs (Intel Xeon).", "Our DFT code, PBEsol DFPT permittivity and Born charges with their ground state (2 atoms, 7×7×7 k-mesh, 10×10×10 non-uniform k-mesh for the field's response in a reduced basis): 10 s on 4 vCPUs (Intel Xeon).", "Together these used 44 vCPU-seconds."]}}